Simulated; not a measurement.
{"reaction": "[Ga(SMe)3]2 → 2 Ga(SMe)3", "what": "Splitting the dimer of tris(methanethiolato)gallium, in the gas", "ligands": {"SMe": "methanethiolato"}, "about": "Each species is calculated as one uncharged molecule in vacuum, in its lowest form found, whatever its form in a real solid, liquid or vapour. Molecules are chosen to fill series, and some have never been made.", "series": ["Splitting the dimer of M(SMe)3, in the gas", "Splitting the dimer of GaZ3, in the gas"], "method": {"program": "The DFT code, in Gaussian basis sets, with all electrons and scalar relativity (X2C).", "structures": "Shapes, conformers and spins were searched with the learned potential OrbMol-v2. The lowest few of each spin were then relaxed in PBE0-D3(BJ), which also gave the harmonic vibrations. That used x2c-TZVPPall on C and H, and the energies' basis on other atoms.", "energies": "Single points on those structures, each with a search for lower electronic states, in x2c-TZVPPall (quadruple zeta from K on) with added diffuse functions, and with no counterpoise correction. Open shells are unrestricted, and so is a singlet where that lowers it. Each species has the spin that is lowest in ωB97M-V, which is the main method. ωB97M(2) is a double hybrid.", "CCSD(T)": "On restricted Hartree–Fock orbitals, in x2c-TZVPPall, plus MP2's change on going to x2c-QZVPPall with added diffuse functions. Hf to Hg instead have cc-pwCVTZ-PP and cc-pwCVQZ-PP, with core potentials. The valence is correlated, with any shells just under it, and the rest is frozen. It isn't extrapolated to a complete basis.", "thermal_terms": "An ideal gas at 1 bar, of rigid rotors with PBE0-D3(BJ)'s unscaled harmonic vibrations. The entropy of modes under about 100 cm⁻¹ is damped by Grimme's formula. Only one conformer counts, so entropies and free energies of floppy molecules are rough. All the methods share these terms, and the spin–orbit shift.", "charges_and_bond_orders": "Intrinsic charges and spin populations come from the DFT code's own form of intrinsic atomic orbitals, and bond orders are Wiberg–Mayer indices in similar orbitals.", "spin_orbit_coupling": "Only degenerate radicals' first-order lowering is counted, from their PBE0 orbitals, or for a free atom from the DFT code's built-in PBE atom."}, "check_against_measurements": "This reaction counts as unchecked, as the check had too few cases like it. On 20 measured enthalpies of splitting dimers (halides of Li, Na, K, Al, Ga, In, Sn and Fe, and Al2Me6), ωB97M-V is off by a mean of 5 kJ/mol (3.1%), and passes the marks that were set beforehand.", "check_of_the_search": "Of 139 random reactions that were searched again, with 2.5 times the effort and other random starts, 0 of 263 species and 2 of 32 saddles came out over 4 kJ/mol lower. The largest fall in a barrier was 41 kJ/mol (13%). The reaction enthalpies moved by a mean of 0.1 kJ/mol (0.04%). That leaves out 1 whose repeat hadn't ended.", "products_less_reactants": {"enthalpy_at_298_K_kJ_per_mol": {"ωB97M-V": 118.8, "PBE0-D3(BJ)": 133.2, "r²SCAN-D4": 116.9, "ωB97M(2)": 121.5, "CCSD(T)": 121.1}, "agreement": "The 5 values agree on its sign. They span 16 kJ/mol, or 14% of ωB97M-V's.", "its_parts_kJ_per_mol": {"ωB97M-V electronic energy": 123.6, "spin–orbit shift": 0.0, "PBE0-D3(BJ) zero-point energy": -6.3, "heating to 298 K": 1.5}, "PBE0-D3(BJ)_entropy_at_298_K_J_per_mol_K": 209, "ωB97M-V_Gibbs_energy_at_1_bar_kJ_per_mol": {"298 K": 56, "500 K": 17, "700 K": -21}, "D3(BJ)_dispersion's_part_of_PBE0's_value_kJ_per_mol": 48.8}, "ceilings_on_the_rate": {"method": "A rough ceiling, as no path was searched: the equilibrium constant, times the rate at which the two products would rejoin if every collision of hard spheres 5 Å across did so, and at most kT/h. A barrier to rejoining, a change of spin or the need to line up makes the real rate lower, perhaps by powers of ten. It's the forward rate alone, in the high-pressure limit, so a small molecule at a reactor's pressure can be far slower, and a surface far faster. The rates aren't checked against measurements, and an error of 10 kJ/mol changes one 8-fold at 300 °C. The methods share their entropies, whose error can be tenfold too, and isn't in the spread.", "200 °C": {"log10_of_the_rate_per_s": {"ωB97M-V": 6.9, "PBE0-D3(BJ)": 5.3, "r²SCAN-D4": 7.1, "ωB97M(2)": 6.6, "CCSD(T)": 6.6}, "spread_across_methods_in_powers_of_ten": 1.8, "in_ωB97M-V": {"set_by": "the products' parting", "ΔH_kJ_per_mol": 116, "log10_of_the_prefactor_of_exp(−ΔH/RT)_per_s": 19.7}}, "300 °C": {"log10_of_the_rate_per_s": {"ωB97M-V": 9.0, "PBE0-D3(BJ)": 7.7, "r²SCAN-D4": 9.2, "ωB97M(2)": 8.7, "CCSD(T)": 8.8}, "spread_across_methods_in_powers_of_ten": 1.5, "in_ωB97M-V": {"set_by": "the products' parting", "ΔH_kJ_per_mol": 115, "log10_of_the_prefactor_of_exp(−ΔH/RT)_per_s": 19.4}}, "400 °C": {"log10_of_the_rate_per_s": {"ωB97M-V": 10.4, "PBE0-D3(BJ)": 9.3, "r²SCAN-D4": 10.6, "ωB97M(2)": 10.2, "CCSD(T)": 10.3}, "spread_across_methods_in_powers_of_ten": 1.3, "in_ωB97M-V": {"set_by": "the products' parting", "ΔH_kJ_per_mol": 113, "log10_of_the_prefactor_of_exp(−ΔH/RT)_per_s": 19.2}}}, "species": [{"species": "[Ga(SMe)3]2", "name": "tris(methanethiolato)gallium dimer", "formula": "C6H18Ga2S6", "spin": "singlet", "starts_relaxed": {"by the learned potential": 72, "by DFT, until clearly higher": 3}, "in_PBE0-D3(BJ)": {"bonds_to_the_centre": [{"ligand": "SMe", "count": 4, "distances_Å": {"Ga–S": 2.214}, "bond_order": 0.96, "relaxed_force_constant_N_per_m": 196, "ligand's_intrinsic_charge_e": -0.2}, {"ligand": "SMe", "count": 2, "binds": "bridging", "distances_Å": {"Ga–S": [2.356, 2.395]}, "sum_of_those_bonds'_orders": 1.26, "ligand's_intrinsic_charge_e": -0.03}], "angles_degrees": {"S–Ga–S": [97, 107, 111, 112, 121]}, "distance_between_the_centres_Å": 3.19, "bond_order_between_the_centres": 0.05, "centre's_charge_e": {"intrinsic": 0.4, "Bader": 1.31}, "dipole_moment_D": 3.02, "highest_filled_level_eV": -6.69, "orbital_gap_eV": 5.91, "zero_point_energy_kJ_per_mol": 624.4, "entropy_at_298_K_J_per_mol_K": 718, "strongest_harmonic_infrared_bands_[cm⁻¹,km/mol]": [[282, 46], [310, 71], [367, 72], [422, 102], [3060, 77]], "atoms_Å": "Ga 0.000 0.000 0.000; C -0.661 -1.478 -2.597; S 0.588 -0.243 -2.120; H -0.415 -1.808 -3.605; H -1.662 -1.049 -2.602; H -0.639 -2.335 -1.925; C 1.742 1.059 2.615; S 1.426 1.633 0.922; H 1.238 0.107 2.783; H 2.817 0.944 2.726; H 1.367 1.809 3.311; C 1.457 -2.480 1.047; S -0.189 -1.757 1.333; H 2.243 -1.861 1.478; H 1.645 -2.613 -0.018; H 1.468 -3.453 1.536; Ga -0.582 2.920 1.145; C -1.758 1.516 3.652; S -1.093 3.168 3.276; H -1.962 1.499 4.721; H -2.686 1.337 3.112; H -1.046 0.724 3.422; C -2.331 1.849 -1.467; S -1.999 1.232 0.208; H -2.323 2.938 -1.443; H -3.312 1.484 -1.762; H -1.567 1.483 -2.154; C 0.658 4.001 -1.489; S -0.464 4.654 -0.214; H 1.654 3.836 -1.085; H 0.286 3.076 -1.929; H 0.714 4.758 -2.270"}}, {"species": "Ga(SMe)3", "name": "tris(methanethiolato)gallium", "formula": "C3H9GaS3", "spin": "singlet", "starts_relaxed": {"by the learned potential": 32, "by DFT, until clearly higher": 1}, "in_PBE0-D3(BJ)": {"bonds_to_the_centre": [{"ligand": "SMe", "count": 3, "distances_Å": {"Ga–S": 2.182}, "bond_order": 1.07, "relaxed_force_constant_N_per_m": 218, "ligand's_intrinsic_charge_e": -0.16}], "angles_degrees": {"S–Ga–S": [120]}, "centre's_charge_e": {"intrinsic": 0.48, "Bader": 1.24}, "dipole_moment_D": 0.0, "highest_filled_level_eV": -6.91, "orbital_gap_eV": 6.18, "zero_point_energy_kJ_per_mol": 309.1, "entropy_at_298_K_J_per_mol_K": 464, "strongest_harmonic_infrared_bands_[cm⁻¹,km/mol]": [[438, 141], [982, 19], [1351, 24], [1473, 73], [3070, 49]], "atoms_Å": "Ga 0.000 0.000 0.000; C -0.687 1.317 2.699; S 0.663 0.276 2.060; H -1.637 0.788 2.671; H -0.439 1.546 3.734; H -0.765 2.247 2.140; C 2.569 -1.673 -0.285; S 1.197 -1.193 -1.381; H 3.247 -2.280 -0.884; H 2.211 -2.266 0.555; H 3.104 -0.800 0.081; C -1.877 0.372 -2.412; S -1.856 0.925 -0.678; H -1.009 0.743 -2.953; H -2.778 0.787 -2.860; H -1.917 -0.714 -2.477"}}], "notes_on_the_results": {"remarks": ["The dimer is bridged by 2 SMe."]}, "run_times": ["search over shapes, conformers and spins, with the learned potential OrbMol-v2, 2 runs (16 to 32 atoms): 110 to 613 s each on 4 vCPUs (AMD EPYC).", "PBE0-D3(BJ) relaxations and vibrations, in the DFT code (32 atoms): 953 s on 16 vCPUs (AMD EPYC).", "single points in four functionals, with PBE0's charges and bond orders, in the DFT code (32 atoms): 320 s on 16 vCPUs (Intel Xeon).", "PBE0-D3(BJ) relaxations and vibrations, in the DFT code (16 atoms): 129 s on 8 vCPUs (AMD EPYC).", "single points in four functionals, with PBE0's charges and bond orders, in the DFT code (16 atoms): 85 s on 8 vCPUs (AMD EPYC).", "CCSD(T) in a triple-zeta basis, and MP2 in a quadruple-zeta one, in the DFT code (32 atoms): 83 s on one H200.", "CCSD(T) in a triple-zeta basis, and MP2 in a quadruple-zeta one, in the DFT code (16 atoms): 282 s on 16 vCPUs (AMD EPYC)."]}